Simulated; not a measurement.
{"formula": "MnScPaO6", "space_group": "P312", "property": "band gap", "method": {"name": "HSE06, without phonons or spin–orbit coupling, but for the values that name the coupling", "program": "dft", "known_error": "In our tests on 44 magnetic insulators of 3d metals, HSE06 missed the measured gap, mostly an edge of absorption, by 0.7 eV on average, and was usually too wide."}, "notes": ["Whether the gap is direct is judged in the zone of the magnetic cell, which is twice as large as the crystal's primitive cell and folds its bands.", "Excitations within a partly filled d shell can absorb light far below this gap.", "That is with the moments along c, and is only an estimate, since a magnet's band edges may be other states in the two methods.", "The remaining notes are on the crystal's structure and ground state.", "Few compounds of Pa have been made, so a missing competing phase is likelier than usual.", "r²SCAN+U can choose the wrong magnetic order, or give one to a crystal that really has none."], "structure": {"cell": {"a": 5.114, "c": 4.757}, "sites": [["Mn", "1a", 0, 0, 0], ["Sc", "1c", "1/3", "2/3", 0], ["Pa", "1f", "2/3", "1/3", 0.5], ["O", "6l", 0.3078, 0.0002, 0.7719]], "relaxed_in": "r²SCAN+U (U = 1.7 eV on Mn)", "starting_structure": "a calculated one from the Alexandria database"}, "values": {"band_gap_eV": 3.62, "gap_type": "indirect", "least_direct_gap_eV": 3.75, "band_gap_with_spin_orbit_eV": 3.59, "sizes_of_the_largest_moments_within_atomic_spheres_μB": {"Mn": 2.64}}, "ground_state": {"method": "r²SCAN+U", "program": "dft", "energy_above_hull_meV_per_atom": 54, "band_gap_eV": 2.45, "band_gap_with_spin_orbit_eV": 2.42, "magnetic_order": "antiferromagnetic"}, "notes_on_the_results": {"notes": ["The gap with spin–orbit coupling is HSE06's, less the 0.03 eV that the coupling takes from the gap in r²SCAN+U on this structure."]}, "run_times": {"this_property": ["HSE06 single point with band energies (18 atoms, 48 k-points, bands at 4 k-points, spin-polarised): 4.1 min on 16 vCPUs (Intel Xeon)."]}}